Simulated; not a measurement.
{"formula": "SrCuInS3", "space_group": "P2_1/m", "property": "dielectric response", "method": {"name": "r²SCAN perturbation theory, at 0 K", "program": "dft", "known_error": "In our tests against measurements, in r²SCAN, electronic permittivities over 5, in transition metals' compounds, were typically 16% too high (12 crystals), and static ones under 20 in those compounds were 13% off (10, mostly measured at room temperature)."}, "notes": ["In our tests on crystals that have gaps under 1.5 eV and no Pb or Bi, the electronic permittivity was up to 40% off.", "Our six compounds of Cu had electronic permittivities 15 to 38% too high.", "The indices and the reflectance, at normal incidence, hold well below the gap and above the vibrations, and the polarisability is by Clausius and Mossotti's relation. A single permittivity is a mean over directions, and the single index and the reflectance follow from the mean electronic permittivity. The principal indices are listed lowest first, and the birefringence is their spread.", "Tensors have x along a and y in the plane of a and b, and a Born tensor is that of the atom at its site's listed position, with a row for each direction of the field. An element's sites are numbered in the structure's order.", "The listed frequencies are harmonic, at Γ and transverse, with each degenerate set given once. Stability away from Γ wasn't calculated.", "The remaining notes are on the crystal's structure and ground state.", "r²SCAN puts Cu's and Ag's filled d levels too high, so such a compound's gap is typically 0.6 to 1.1 eV too narrow, and can close."], "caution": "Some of these results are doubtful; see the notes after them.", "structure": {"cell": {"a": 8.117, "b": 3.914, "c": 8.478, "beta": 104.28}, "sites": [["Sr", "2e", 0.1881, 0.25, 0.2435], ["Cu", "2e", 0.0696, 0.25, 0.5795], ["In", "2e", 0.667, 0.25, 0.1561], ["S", "2e", 0.1117, 0.25, 0.8631], ["S", "2e", 0.56, 0.25, 0.8422], ["S", "2e", 0.7754, 0.25, 0.4702]], "relaxed_in": "r²SCAN", "starting_structure": "a calculated one from the Open Quantum Materials Database"}, "values": {"static_permittivity": 16.4, "electronic_permittivity": 6.42, "ionic_permittivity": 10.0, "refractive_index": 2.53, "principal_refractive_indices": [2.336, 2.577, 2.675], "birefringence": 0.339, "reflectance_below_the_gap": 0.188, "electronic_polarisability_Å3_per_formula_unit": 20.1, "static_permittivity_tensor": [[14.6, 0, 1.4], [0, 21.4, 0], [1.4, 0, 13.3]], "electronic_permittivity_tensor": [[5.95, 0, 0.77], [0, 6.64, 0], [0.77, 0, 6.67]], "born_charges_e": [{"site": "Sr", "mean": 2.75, "tensor": [[2.92, 0, -0.62], [0, 2.56, 0], [-0.59, 0, 2.79]]}, {"site": "Cu", "mean": 0.64, "tensor": [[0.42, 0, 0.24], [0, 0.97, 0], [0.15, 0, 0.53]]}, {"site": "In", "mean": 3.49, "tensor": [[3.05, 0, 0.99], [0, 4.09, 0], [0.87, 0, 3.34]]}, {"site": "S1", "mean": -2.43, "tensor": [[-2.42, 0, -0.25], [0, -2.74, 0], [-0.19, 0, -2.13]]}, {"site": "S2", "mean": -2.46, "tensor": [[-2.71, 0, -0.15], [0, -2.68, 0], [-0.3, 0, -1.99]]}, {"site": "S3", "mean": -2.0, "tensor": [[-1.26, 0, -0.2], [0, -2.2, 0], [0.06, 0, -2.54]]}], "infrared_active_frequencies_cm-1": [59, 67, 87, 106, 112, 140, 142, 170, 183, 189, 209, 232, 247, 274, 295], "permittivity_that_each_adds": [0.21, 0.0, 0.85, 0.12, 0.23, 2.38, 1.35, 0.67, 1.02, 1.99, 0.41, 0.47, 0.26, 0.03, 0.03], "other_optical_frequencies_cm-1": [55, 67, 89, 90, 103, 124, 139, 149, 157, 168, 202, 212, 224, 229, 247, 269, 289, 300], "highest_polar_longitudinal_frequency_cm-1": 305}, "ground_state": {"method": "r²SCAN", "program": "dft", "energy_above_hull_meV_per_atom": 48, "magnetic_order": "none"}, "notes_on_the_results": {"notes": ["The k-mesh may be coarse for the vibrations. It wasn't refined further, since a small error in their forces would change the static permittivity by under 4%.", "The least direct gap is only 0.99 eV in r²SCAN, whose gaps are usually too narrow, so the electronic permittivity and the figures that grow with it may be too large. In our tests r²SCAN's ε∞ was 7% above measurement in GaAs, but 29% in Cu₂O, whose band edge has d states.", "Of the 10.0 that the ions add to the mean permittivity, 2.38 comes from the vibration at 140 cm⁻¹ (kinetic energy 76% S and 21% Sr), 1.99 from that at 189 cm⁻¹ (68% S and 29% In) and 1.35 from that at 142 cm⁻¹ (69% Sr, 15% S and 10% In). The lowest vibration that adds 0.1 or more is at 59 cm⁻¹ (47% Cu, 22% Sr, 19% S and 12% In), and adds 0.21. The polar vibrations' mean frequency, weighted by what each adds and taken over inverse squares, is 138 cm⁻¹.", "The lowest optical vibration's kinetic energy is 49% In and 38% Sr, and the highest one's 92% S.", "The structure's symmetry forbids piezoelectricity."]}, "run_times": {"this_property": ["r²SCAN DFPT Γ-point phonons, permittivity and Born charges with their ground state (12 atoms, 80 k-points, further k-points of its own for the field's response): 91 s on 16 vCPUs (Intel Xeon)."]}}